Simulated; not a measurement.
{"title": "Ti dissolved in ε-TaN", "series": ["Guests in ε-TaN, between the sites", "Guests in ε-TaN, on the Ta site", "Ti in conducting nitrides, between the sites", "Ti in conducting nitrides, on a metal's site"], "method": "Plane-wave PAW DFT in our DFT code, in a neutral periodic cell of the ideal crystal, of fixed size, at 0 K, with no zero-point energy or spin–orbit coupling. The learned potential PET-OMat-S 1.0 proposed starting structures, and gives none of the values. r²SCAN relaxed them with quicker settings: a 2×2×2 k-mesh, a smearing of 0.2 eV, coarser grids, larger cores for a host's late metals, and plane waves that fade out around 390 eV. r²SCAN's energies are single points at those structures, on a 5×4×4 mesh (interpolated from a coarser one) with that cutoff at 510 eV and a search for lower electronic and magnetic states, and are extrapolated from a smearing of 0.1 eV to none. PBEsol, RPBE and optB86b-vdW gave single points on the coarse mesh, with spin only where r²SCAN has moments and with those structures stretched to each one's own lattice, and take r²SCAN's correction for the mesh. Tantalum has 13 valence electrons.", "definitions": "A solution energy is that of putting one guest atom in the crystal, and is positive where that costs energy. The guest comes from hexagonal close-packed Ti. A removed host atom goes to a reservoir at either of two limits. Each is where the host meets that pure element (body-centred cubic Ta; N₂ gas) or, if that comes first, where the other element's vacancies cost nothing. Each method has its own limits, which are named as in r²SCAN. These are outer bounds, which ignore antisites, the host's other compounds and any that the guest would form. A relaxation volume is by how much the defect would swell the crystal at a fixed shape (which the bulk modulus also assumes), from the cell's pressure. The strain energy is roughly what that swelling would take off the solution energy, and hasn't been taken off. A route's highest saddle includes the making of any vacancy, and so is its activation energy in equilibrium, along its easiest direction. Routes and sites that aren't listed aren't compared, and may be lower.", "known_errors": "These solution energies haven't been checked against measurements. Interstitials' barriers in compounds haven't been checked against measurements. In compounds, activation energies were on average 51% off the measured ones, and 9 of 10 were too high. That misses our mark for the values. In tests, a final mesh 1.6 times as dense moved 9 solution energies by 0.03 eV on average (0.9% of their size, and 0.06 eV at most). Cells of twice the size moved 15 solution energies by 0.05 eV on average (1.4% of their size, and 0.19 eV at most). VASP in our DFT code's place moved 9 solution energies by 0.01 eV on average (0.3% of their size, and 0.03 eV at most).", "doubts": ["Some of these results are doubtful; see the notes after them."], "host": {"name": "ε-TaN", "structure": "the hexagonal ε phase", "space_group": "P-62m (189)", "r²SCAN lattice constants, Å": [5.201, 5.201, 2.909], "r²SCAN bulk modulus, GPa": 324, "supercell": "270 sites, at least 14.55 Å from their images", "formation energy, eV per atom": {"r²SCAN": -1.35, "PBEsol": -1.34, "RPBE": -0.98, "optB86b-vdW": -1.34}, "r²SCAN mean Bader charges, e": {"Ta": 1.72, "N": -1.72}, "r²SCAN chemical potentials, in eV from the pure elements'": {"Ta-rich": {"Ta": 0.0, "N": -2.7}, "N-rich": {"Ta": -2.7, "N": 0.0}}}, "sites": {"on the Ta site": {"solution energy, eV": {"against pure Ta": {"r²SCAN": -1.47, "PBEsol": -1.39, "RPBE": -1.37, "optB86b-vdW": -1.42}, "Ta-rich": {"r²SCAN": -1.47, "PBEsol": -1.39, "RPBE": -1.37, "optB86b-vdW": -1.42}, "N-rich": {"r²SCAN": -4.17, "PBEsol": -4.08, "RPBE": -3.34, "optB86b-vdW": -4.1}}, "agreement": "r²SCAN, PBEsol, RPBE and optB86b-vdW put its value against pure Ta from -1.47 to -1.37 eV, a spread of 7% of r²SCAN's value.", "in r²SCAN": {"guest's nearest atoms' distances, Å": {"N": [2.16, 2.16, 2.16, 2.16, 2.16, 2.16]}, "guest's Bader charge, e": 1.74, "guest's Bader volume, Å³": 8.4, "guest's moment, μB": 0.0, "relaxation volume, Å³": -2.3, "those distances in the perfect crystal, Å": {"N": [2.16, 2.16, 2.16, 2.16, 2.16, 2.16]}, "guest's distance from the site, Å": 0.0, "largest move of a host atom, Å": 0.03, "strain energy of the fixed cell, eV": 0.0, "atoms around the guest (x y z from it, Å)": "N -0.56 -1.50 1.45; N -0.56 -1.50 -1.45; N 1.58 0.27 1.45; N 1.58 0.27 -1.45; N -1.02 1.23 -1.45; N -1.02 1.23 1.45; Ta 0.00 0.00 2.88; Ta 0.00 0.00 -2.88; Ta 0.00 -2.98 0.00; Ta 2.59 1.49 0.00; Ta -2.58 1.50 0.00; Ta 2.59 -1.49 1.45; Ta 2.59 -1.49 -1.45; Ta -2.59 -1.50 1.45; Ta -2.59 -1.50 -1.45; Ta -0.01 2.99 -1.45; Ta -0.01 2.99 1.45", "each Wyckoff site's energy over the lowest, with the quicker settings, eV": [["1a", 0.38], ["2d", 0.0]]}}, "added, as an interstitial": {"solution energy, eV": {"r²SCAN": 8.33, "PBEsol": 8.01, "RPBE": 8.08, "optB86b-vdW": 7.82}, "agreement": "r²SCAN, PBEsol, RPBE and optB86b-vdW put it from 7.82 to 8.33 eV, a spread of 6% of r²SCAN's value.", "in r²SCAN": {"form": "The guest lies off the sites, 1.87 Å from the nearest.", "guest's nearest atoms' distances, Å": {"N": [2.22, 2.22, 2.22, 2.22, 2.44, 2.44], "Ta": [2.33, 2.33, 2.41, 2.41]}, "guest's Bader charge, e": 1.09, "guest's Bader volume, Å³": 8.4, "guest's moment, μB": 0.0, "relaxation volume, Å³": 14.7, "atoms around the guest (x y z from it, Å)": "N 0.15 -1.68 -1.44; N 0.15 1.68 -1.44; N 0.15 -1.68 1.45; N 0.15 1.68 1.45; Ta 1.40 0.00 -1.86; Ta 1.40 0.00 1.86; Ta -1.68 -1.72 0.00; Ta -1.68 1.72 0.00; N -1.99 0.00 -1.41; N -1.99 0.00 1.41; Ta 1.16 -2.95 0.00; Ta 1.16 2.95 0.00", "strain energy of the fixed cell, eV": 0.07}}}, "compared": {"Ta-rich": {"lowest of these sites": {"r²SCAN": "Ta site", "PBEsol": "Ta site", "RPBE": "Ta site", "optB86b-vdW": "Ta site"}, "each route's highest saddle over the guest on its lowest site, eV": {"as an interstitial": {"r²SCAN": 11.03, "PBEsol": 10.52, "RPBE": 10.43, "optB86b-vdW": 10.44}, "by Ta vacancies": {"r²SCAN": 6.84, "PBEsol": 7.06, "RPBE": 5.99, "optB86b-vdW": 6.81}}, "lowest of these routes": {"r²SCAN": "by Ta vacancies", "PBEsol": "by Ta vacancies", "RPBE": "by Ta vacancies", "optB86b-vdW": "by Ta vacancies"}}, "N-rich": {"lowest of these sites": {"r²SCAN": "Ta site", "PBEsol": "Ta site", "RPBE": "Ta site", "optB86b-vdW": "Ta site"}, "each route's highest saddle over the guest on its lowest site, eV": {"as an interstitial": {"r²SCAN": 13.73, "PBEsol": 13.21, "RPBE": 12.4, "optB86b-vdW": 13.12}, "by Ta vacancies": {"r²SCAN": 4.14, "PBEsol": 4.37, "RPBE": 4.03, "optB86b-vdW": 4.13}}, "lowest of these routes": {"r²SCAN": "by Ta vacancies", "PBEsol": "by Ta vacancies", "RPBE": "by Ta vacancies", "optB86b-vdW": "by Ta vacancies"}}}, "notes_on_the_results": {"doubts": ["The route as an interstitial has doubts, which its own record lists.", "The route by Ta vacancies has doubts, which its own record lists."]}, "run_times": ["r²SCAN relaxation of the perfect supercell, in our DFT code (270 atoms): 568 s on 16 vCPUs (AMD EPYC).", "r²SCAN single points at the full cutoff, on the fine mesh with a search for lower electronic states, and on the coarse mesh, in our DFT code, 2 runs (270 atoms): 63 to 82 s each on one H200.", "single points in PBEsol, RPBE, optB86b-vdW, in our DFT code, 2 runs (270 atoms): 1,176 to 1,193 s each on 8 vCPUs (AMD EPYC, Intel Xeon).", "relaxations of a reference crystal or molecule in each functional, in our DFT code, 8 runs (1 to 6 atoms): 5 to 84 s each on 8 vCPUs (AMD EPYC, Intel Xeon).", "a search for single sites' forms with the learned potential PET-OMat-S 1.0, which only proposes structures (270 atoms): 544 s on 4 vCPUs (AMD EPYC).", "r²SCAN relaxations of one site, in our DFT code (270 atoms): 1,633 s on 16 vCPUs (AMD EPYC).", "a search for forms and paths with the learned potential PET-OMat-S 1.0, which only proposes structures (271 atoms): 5,456 s on 8 vCPUs (AMD EPYC).", "a stretch of the search for the lowest path, which is many r²SCAN relaxations and elastic bands, in our DFT code, 11 runs (271 atoms): 2,795 to 8,082 s each on 16 vCPUs (AMD EPYC, Intel Xeon).", "a stretch of the search for the lowest path, which is many r²SCAN relaxations and elastic bands, in our DFT code (271 atoms): 266 s on one H100.", "r²SCAN single points at the full cutoff, on the fine mesh with a search for lower electronic states, and on the coarse mesh, in our DFT code, 5 runs (271 atoms): 93 to 223 s each on one H100.", "single points in PBEsol, RPBE, optB86b-vdW, in our DFT code (271 atoms): 167 s on one H100.", "single points in HSE06, in our DFT code, in which at least one calculation stopped for want of memory (271 atoms): 6,562 s on 32 vCPUs (AMD EPYC)."]}